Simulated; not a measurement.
{"formula": "Sc3ZrCo2", "space_group": "Pmc2_1", "property": "orbital make-up of the electronic states", "method": {"name": "r²SCAN, with Löwdin's projections of the states", "program": "our DFT code", "known_error": "In our tests on 61 crystals, our DFT code and VASP agreed within 0.05 eV on a centre and 1 point on a share nine times in ten, but another choice of orbitals often changes a share by 10 to 60% of itself, and typically moves a centre by 0.1 eV, or by 0.3 for an early metal's d and 0.7 for a metal's p."}, "notes": ["Our DFT code projects the states on free atoms' orbitals, made orthogonal by Löwdin's method, and our own script averages over energy, so counts and shares are approximate.", "A shell's centre is the mean energy of the middle 80% of its filled states, over all its element's atoms, and its marks are the means around their 10% and 90% points. Its count includes its share of the bonds, so a formally empty shell has one too.", "Energies are from the Fermi level, and states are counted down to −12 eV, or −17 for Sc 3d and Zr 4d. A shell may have gaps between its marks, so its centre is a mean and needn't be a level. Weight in a distant band can pull a mark far out, and the centre too.", "Densities of states are of both spins, and are converged to about 5%, except beside narrow peaks and in dips. Those at the Fermi level are averaged over about 0.1 eV, so beside a steep edge they take in its tail.", "The rest of the states lies in shells that aren't named, such as most elements' outer s, or in no orbital, as between the atoms. Most metals' empty p shells aren't projected on, so their neighbours' counts and shares take in part of that weight.", "The d shell of Sc is wide enough to take in part of the neighbours' states, so its weight in the filled states and at the Fermi level can be too high.", "The remaining notes are on the crystal's structure and ground state.", "r²SCAN puts the magnetic metals Cr, Fe and Co too low in energy beside many of their compounds, so one that has been made can seem unstable, most of all where that element is among its competing phases."], "values": {"filled_shells": {"Sc 3d": {"electrons_per_atom": 1.9, "centre_eV": -1.44, "lower_mark_eV": -2.8, "upper_mark_eV": -0.2}, "Zr 4d": {"electrons_per_atom": 3.2, "centre_eV": -1.76, "lower_mark_eV": -3.0, "upper_mark_eV": -0.3}, "Co 3d": {"electrons_per_atom": 8.0, "centre_eV": -1.5, "lower_mark_eV": -2.3, "upper_mark_eV": -0.9}}, "states_at_the_fermi_level_per_eV_per_atom": 0.92, "mean_states_per_eV_per_atom_in_ranges_from_the_fermi_level": {"−1.5 to 0 eV": 1.57, "−0.3 to 0 eV": 1.11, "0 to 0.3 eV": 0.87, "0 to 1.5 eV": 0.79}, "shares_at_the_fermi_level_percent": {"Sc 3d": 42, "Co 3d": 20, "Zr 4d": 16, "the rest": 21}, "states_at_the_fermi_level_per_eV_per_atom_of_its_element": {"Sc 3d": 0.78, "Zr 4d": 0.91, "Co 3d": 0.55}}, "structure": {"cell": {"a": 4.428, "b": 7.872, "c": 6.283}, "sites": [["Sc", "2a", 0, 0.0855, 0], ["Sc", "2a", 0, 0.3307, 0.377], ["Sc", "2b", 0.5, 0.1639, 0.6621], ["Zr", "2b", 0.5, 0.4199, 0.0362], ["Co", "2a", 0, 0.3459, 0.7899], ["Co", "2b", 0.5, 0.1667, 0.2481]], "relaxed_in": "r²SCAN", "starting_structure": "a calculated one from the Alexandria database"}, "ground_state": {"method": "r²SCAN", "program": "our DFT code", "energy_above_hull_meV_per_atom": 112, "magnetic_order": "none"}, "notes_on_the_results": {"notes": ["Within 1.5 eV of the Fermi level the density of states, per eV and atom and averaged over about 0.1 eV, is highest (3.29) at the lower end of that range. Within 1.5 eV of the Fermi level it is lowest (0.35) at +1.10 eV."]}, "run_times": {"this_property": ["Our DFT code, r²SCAN single point with density of states (12 atoms, 240 k-points, 1,485-point k-mesh for the density of states): 59 s on 16 vCPUs (AMD EPYC)."]}}